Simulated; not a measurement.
{"formula": "Pd3Pt4Au2", "space_group": "P3m1", "property": "relaxed structure and formation energy", "method": {"name": "r²SCAN", "program": "dft", "known_error": "On alloys and other crystals with few anions or none in our tests, it missed measured formation enthalpies by 0.05 eV per atom and volumes by 1.5% on average. Its competing phases and elements may have used any of our builds. Put on one zero, their energies agreed within 0.13 meV per atom in nine of ten, but about one magnetic run in fifty ended in another state."}, "notes": ["A learned potential took the relaxation's first steps, and DFT finished it. No distortion of lower symmetry was looked for, except any that an order of spins or orbitals brings, so the crystal may be unstable against one.", "The values with spin–orbit coupling rest on a further run, with no atom moved and the spins started along c. All the others leave it out.", "The hull is built from a list of measured and predicted phases of these elements, in the same method. Most of those were relaxed by a learned potential and then loosely by DFT, which in a few left the potential's cell as it was.", "In our tests the cohesive energies of 22 transition metals missed by 0.4 eV per atom on average, and a compound carries its elements' errors in proportion.", "The states at the Fermi level are averaged over about 0.1 eV.", "A label such as Pd1 counts that element's sites, in the structure's order.", "The formation energy is relative to fcc Pd (ferromagnetic in r²SCAN, unlike the real metal; the moments lower that metal by about 10 meV per Pd atom), fcc Pt and fcc Au.", "Our list of phases has no other structure of this formula, so none was compared."], "caution": "Some of these results are doubtful; see the notes after them.", "structure": {"cell": {"a": 2.757, "c": 21.663}, "sites": [["Pd", "1a", 0, 0, 0], ["Pd", "1a", 0, 0, 0.3442], ["Pd", "1b", "1/3", "2/3", 0.6676], ["Pt", "1a", 0, 0, 0.5605], ["Pt", "1a", 0, 0, 0.7754], ["Pt", "1b", "1/3", "2/3", 0.2369], ["Pt", "1b", "1/3", "2/3", 0.4514], ["Au", "1b", "1/3", "2/3", 0.1106], ["Au", "1b", "1/3", "2/3", 0.8895]], "relaxed_in": "r²SCAN", "before_relaxation": {"source": "a calculated one from the Alexandria database", "space_group": "P3m1", "cell": {"a": 2.782, "c": 21.826}, "sites": [["Pd", "1a", 0, 0, 0], ["Pd", "1a", 0, 0, 0.3449], ["Pd", "1b", "1/3", "2/3", 0.6676], ["Pt", "1a", 0, 0, 0.5606], ["Pt", "1a", 0, 0, 0.7753], ["Pt", "1b", "1/3", "2/3", 0.2374], ["Pt", "1b", "1/3", "2/3", 0.4519], ["Au", "1b", "1/3", "2/3", 0.1112], ["Au", "1b", "1/3", "2/3", 0.8892]]}}, "values": {"formation_energy_eV_per_atom": 0.035, "energy_above_hull_meV_per_atom": 98, "cohesive_energy_eV_per_atom": 4.62, "band_gap_eV": 0.0, "states_at_fermi_level_per_eV_per_atom": 1.17, "unenhanced_sommerfeld_coefficient_mJ_per_K2_per_mol_of_atoms": 2.75, "density_g_per_cm3": 17.39, "volume_Å3_per_atom": 15.84, "magnetic_order": "ferromagnetic", "kind_of_order_is_decided_in_this_method": false, "net_moment_μB_per_formula_unit": 1.39, "formation_energy_with_spin_orbit_eV_per_atom": 0.029, "band_gap_with_spin_orbit_eV": 0.0, "states_at_fermi_level_with_spin_orbit_per_eV_per_atom": 1.24, "dimensions_of_bonding": 3, "is_polar": true, "nearest_neighbours_Å": {"Pt–Au": 2.73, "Au–Au": 2.76, "Pd–Pd": 2.76, "Pt–Pt": 2.76}, "neighbours": {"Pd1": "6 Pd at 2.76 Å and 6 Au (3 at 2.87 and 3 at 2.88 Å) [anticuboctahedron]", "Pd2 and Pd3": "6 Pd at 2.76 Å and 6 Pt at 2.81 to 2.83 Å [anticuboctahedron]", "Pt1 and Pt4": "9 Pt at 2.76 to 2.85 Å and 3 Pd at 2.81 Å [anticuboctahedron]", "Pt2": "6 Pt at 2.76 Å, 3 Pd at 2.83 Å and 3 Au at 2.94 Å [anticuboctahedron]", "Pt3": "1 Au at 2.73 Å, 6 Pt at 2.76 Å and 3 Pd at 2.82 Å", "Au1": "1 Pt at 2.73 Å, 6 Au at 2.76 Å and 3 Pd at 2.88 Å", "Au2": "6 Au at 2.76 Å, 3 Pd at 2.87 Å and 3 Pt at 2.94 Å [anticuboctahedron]"}, "lowest_mixture_of_other_formulas": [{"formula": "PdAu", "space_group": "I4_1/amd", "share_of_atoms": 0.444, "formation_energy_eV_per_atom": -0.111, "structure_is_from": "our own calculations"}, {"formula": "PdPt3", "space_group": "Cmmm", "share_of_atoms": 0.444, "formation_energy_eV_per_atom": -0.03, "structure_is_from": "Alexandria"}, {"formula": "Pt", "share_of_atoms": 0.111}], "energy_above_that_mixture_meV_per_atom": 98}, "notes_on_the_results": {"notes": ["Another state ties with parallel spins, which are shown by convention.", "The magnetic order is undecided, since the lowest states are too close to rank with confidence. DFT often gives a metal weak moments that the real one lacks, so this one's may not be real.", "Spin–orbit coupling takes its largest spin moment from 0.38 to 0.26 μB."]}, "run_times": {"relaxation_and_ground_state": ["The learned potential PET-MAD, first guess at the structure, which DFT may not use (9 atoms): 12 s on 4 vCPUs (AMD EPYC).", "r²SCAN single point, 20 runs (9 atoms): from 21 s (338 k-points, light settings) to 60 s (392 k-points, spin-polarised, light settings) on 4 vCPUs (Intel Xeon), summing to 17 min.", "r²SCAN single point, 21 runs (spin-polarised): from 11 s (18 atoms, 169 k-points, light settings) to 1.7 min (18 atoms, 441 k-points) on 16 vCPUs, summing to 9.2 min.", "r²SCAN relaxation, 5 runs (spin-polarised, 4 steps): from 16 s (9 atoms, 392 k-points) to 37 s (9 atoms, 882 k-points) on 16 vCPUs (AMD EPYC), summing to 2.5 min.", "r²SCAN single point, 7 runs (18 atoms, 196 k-points, spin-polarised, light settings): 70 s to 2.8 min each on 16 vCPUs, summing to 11 min.", "r²SCAN single point with band energies (9 atoms, 882 k-points, bands at 170 k-points, spin-polarised): 34 s on 16 vCPUs (AMD EPYC).", "r²SCAN single point with density of states (9 atoms, 144 k-points, 1,152-point k-mesh for the density of states, spin-polarised): 12 s on 16 vCPUs (AMD EPYC).", "r²SCAN+SOC single point with density of states (9 atoms, 144 k-points, 1,152-point k-mesh for the density of states): 42 s on 16 vCPUs (AMD EPYC).", "Together these used 7.7 vCPU-hours."]}}